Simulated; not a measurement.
{"formula": "YPdAl6", "space_group": "P4/mmm", "property": "electric field gradients and quadrupole couplings", "method": {"name": "r²SCAN", "program": "our DFT code", "known_error": "In our tests on 74 crystals, 83 quadrupole couplings of various elements lay typically 10% from the measured ones, and within 25% four times in five, though small ones can be far off."}, "notes": ["The gradients are for atoms at rest. Vzz is the tensor's principal value of largest size. A coupling is the size of eQVzz/h, for the isotope's tabulated quadrupole moment Q (Stone, IAEA, INDC(NDS)-0833, 2021). A site's number counts its element's sites in the structure's order.", "The gradient at Pd is what is left of large parts that cancel. In our repeats of gradients over 0.3 × 10²¹ V/m² that passed our other checks, our DFT code's and VASP's sizes differed by over a quarter at 3 of 36 sites of Pd and 12 of 55 of Pt."], "caution": "Some of these results are doubtful; see the notes after them.", "values": {"sites": {"Y": {"Vzz_1e21_V_per_m2": 4.43, "asymmetry": 0.0}, "Pd": {"Vzz_1e21_V_per_m2": 2.31, "asymmetry": 0.0, "isotope": "105Pd", "quadrupole_coupling_size_MHz": 36.9, "highest_NQR_line_MHz": 11.1}, "Al1": {"Vzz_1e21_V_per_m2": -0.81, "asymmetry": 0.0, "Vzz_axis": "along c (towards a neighbouring Al)", "isotope": "27Al", "quadrupole_coupling_size_MHz": 2.89, "highest_NQR_line_MHz": 0.866}, "Al2": {"Vzz_1e21_V_per_m2": 1.36, "asymmetry": 0.51, "Vzz_axis": "at right angles to c", "isotope": "27Al", "quadrupole_coupling_size_MHz": 4.8, "highest_NQR_line_MHz": 1.38}}}, "structure": {"cell": {"a": 4.18, "c": 8.568}, "sites": [["Y", "1a", 0, 0, 0], ["Pd", "1b", 0, 0, 0.5], ["Al", "2h", 0.5, 0.5, 0.1448], ["Al", "4i", 0, 0.5, 0.3318]], "relaxed_in": "r²SCAN", "starting_structure": "a calculated one from the Alexandria database"}, "ground_state": {"method": "r²SCAN", "program": "our DFT code", "energy_above_hull_meV_per_atom": 50, "magnetic_order": "none"}, "notes_on_the_results": {"notes": ["By Löwdin's projections, Al1's p orbital along the axis of Vzz holds 0.83 electrons, and the two across it 0.83 each on average; Al2's p orbital along the axis of Vzz holds 0.63 electrons, and the two across it 0.77 each on average. These counts move charge from anions to cations, so they compare only between sites with like neighbours, and to about 0.03 electron. In our tests an imbalance of under 0.2 electron followed the gradient poorly.", "At Y and Pd, a coarser mesh of k-points may change the gradient by up to a quarter, or by 0.04 × 10²¹ V/m² where it is small."]}, "run_times": {"this_property": ["Our DFT code, r²SCAN single point with electric field gradients (8 atoms, 2,700 k-points): 9 s on 16 vCPUs (AMD EPYC).", "Our DFT code, r²SCAN single point with electric field gradients (8 atoms, 1,210 k-points): 13 s on 4 vCPUs (AMD EPYC).", "Our DFT code, r²SCAN single point (8 atoms, 576 k-points): 11 s on 4 vCPUs (AMD EPYC).", "Together these used 4.0 vCPU-minutes."]}}